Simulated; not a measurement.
{"formula": "BaSrMnSe3", "space_group": "Pnma", "property": "surface energy and band edges", "of": {"face": "(0 0 1)", "terminations": ["Sr, with Se at 0.14 Å beneath it as cut", "Mn, with Se at 0.61 Å beneath it as cut"]}, "method": {"name": "r²SCAN+rVV10 on a slab, with HSE06 for the band edges that are marked so", "program": "dft", "known_error": "Magnets with a gap are untested, and on ten faces of other crystals ionisation energies were on average 0.8 eV too low in r²SCAN and 0.4 eV off in HSE06, and up to 1.7 and 1.1 too low."}, "notes": ["The slab was started in the crystal's magnetic order, and no other was tried at the face.", "The moments are sizes, for each element's outermost atoms, however deep those lie. Each is within a sphere whose radius is about 0.4 of its atom's shortest bond, so a change in that bond at the face changes the value by that alone.", "The cut breaks 7.8 Sr–Se (3.26 to 3.28 Å), 2.6 Ba–Se (3.31 Å) and 2.6 Mn–Se (2.49 Å) bonds per nm², for the two new faces together.", "The slab's two sides differ, so its energy and stress are their means, and any pair of numbers is in the order of the terminations.", "The slab's atoms weren't shaken in DFT, so any distortion that orders the orbitals at the face may have been missed. In our tests with a U on six faces whose ions have a choice of orbitals, shaking lowered two surface energies, by 12 and 23%.", "The slab is bare and stoichiometric. A learned potential (PET-OMat) chose its cut and starting positions, from which r²SCAN+rVV10 relaxed it, with its middle held. A reconstruction may have been missed.", "The remaining notes are on the crystal's structure and ground state.", "Without a U, the gap in r²SCAN+rVV10 of a compound with moments on an open d shell can be several times too narrow.", "r²SCAN+rVV10 can choose the wrong magnetic order, or give one to a crystal that really has none."], "structure": {"cell": {"a": 8.972, "b": 4.302, "c": 17.705}, "sites": [["Ba", "4c", 0.2396, 0.25, 0.0408], ["Sr", "4c", 0.0774, 0.25, 0.7821], ["Mn", "4c", 0.1286, 0.25, 0.3639], ["Se", "4c", 0.0048, 0.25, 0.6016], ["Se", "4c", 0.1854, 0.25, 0.226], ["Se", "4c", 0.3823, 0.25, 0.4206]], "relaxed_in": "r²SCAN+rVV10", "starting_structure": "a calculated one from the Open Quantum Materials Database", "slab": {"atoms": 96, "thickness_A": 35.4, "surface_cell": {"a": 8.6, "b": 8.97, "gamma": 90.0}}}, "values": {"mean_surface_energy_J_per_m2": 0.6, "ionisation_energy_eV": [4.46, 5.01], "electron_affinity_eV": [2.61, 3.16], "ionisation_energy_hse06_eV": [4.89, 5.36], "electron_affinity_hse06_eV": [2.34, 2.81], "mean_tensile_surface_stress_averaged_over_directions_N_per_m": 0.5, "outer_atoms_move_out_from_slab_middle_A": [{"Sr": -0.35}, {"Mn": -0.31}], "moment_within_spheres_of_topmost_atoms_μB": [{"Mn": 4.14}, {"Mn": 4.17}], "their_moment_within_spheres_in_the_crystal_μB": [{"Mn": 4.15}, {"Mn": 4.15}]}, "ground_state": {"method": "r²SCAN+rVV10", "program": "dft", "energy_above_hull_meV_per_atom": 12, "magnetic_order": "antiferromagnetic"}, "run_times": {"this_property": ["The learned potential PET-OMat, first guess at the structure, which DFT may not use (48 atoms): 8 s on 4 vCPUs (AMD EPYC).", "The learned potential PET-OMat, screening and relaxations of candidate slabs, 4 runs: from 63 s (at most 96 atoms, 1 face) to 5.7 min (at most 144 atoms, 7 faces) on 16 vCPUs, summing to 11 min.", "r²SCAN+rVV10 single point, 17 runs (spin-polarised): from 40 s (48 atoms, 18 k-points) to 13 min (144 atoms, 6 k-points, cell with vacuum) on 16 vCPUs (Intel Xeon), summing to 76 min.", "r²SCAN+rVV10 single point, 2 runs (144 atoms, 6 k-points, spin-polarised, cell with vacuum): 7.7 to 8.9 min each on 32 vCPUs (Intel Xeon).", "r²SCAN+rVV10 relaxation in a fixed cell, 10 runs (spin-polarised, cell with vacuum): from 89 s (48 atoms, 4 k-points, 4 steps) to 9.1 min (144 atoms, 2 k-points, 7 steps) on 16 vCPUs, summing to 41 min.", "r²SCAN+rVV10 single point with band energies, 5 runs (spin-polarised): from 31 s (48 atoms, 8 k-points, bands at 1 k-point) to 24 min (144 atoms, 6 k-points, bands at 11 k-points, cell with vacuum) on 16 vCPUs, summing to 52 min.", "r²SCAN+rVV10 single point with band energies, 2 runs (144 atoms, 6 k-points, bands at 14 k-points, spin-polarised, cell with vacuum): 23 to 30 min each on 32 vCPUs (Intel Xeon).", "HSE06 single point with band energies (48 atoms, 4 k-points, bands at 1 k-point, spin-polarised): 76 s on 32 vCPUs (AMD EPYC).", "HSE06 single point, 5 runs (spin-polarised, cell with vacuum): from 6.5 min (48 atoms, 4 k-points) to 30 min (96 atoms, 2 k-points) on 16 vCPUs (Intel Xeon), summing to 89 min.", "Together these used 110 vCPU-hours.", "These runs were for 5 cuts of its faces together."]}}